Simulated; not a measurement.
{"formula": "GaAlS3", "space_group": "Cmc2_1", "property": "effective masses", "method": {"name": "r²SCAN+rVV10 without spin–orbit coupling or phonons, as the bare bands' conductivity masses, averaged over each edge's carriers at 300 K", "program": "The DFT code and BoltzTraP2 26.3.1", "known_error": "In our tests against HSE06 with spin–orbit coupling, r²SCAN's mean masses were 8% off for the electrons of 12 semiconductors and 13% off for the holes of nine, which were mostly too light."}, "notes": ["The layers lie in the ac plane.", "A carrier's mass is the harmonic mean over directions.", "The distance to the next band is the least at one k-point, among the states within 0.1 eV of the edge.", "Coordinates of k are in the reciprocal axes of the conventional cell.", "The remaining notes are on the crystal's structure and ground state.", "The gap in r²SCAN+rVV10 is typically 20 to 30% too narrow, by our tests."], "caution": "The crystal's structure or ground state is in some doubt; see the notes after the results.", "values": {"electron_mass_mₑ": 0.49, "electron_masses_by_direction_mₑ": {"along a": 0.34, "along c": 0.39, "along b": 1.5}, "electron_mass_within_layers_mₑ": 0.37, "electron_density_of_states_mass_mₑ": 1.0, "effective_density_of_conduction_states_at_300_K_per_cm3": 2.5e+19, "conduction_bottom_at": "near k = (0, 1, 0.28)", "distance_to_the_next_conduction_band_eV": 0.27, "hole_mass_mₑ": 1.2, "hole_masses_by_direction_mₑ": {"along b": 0.62, "along a": 2.1, "along c": 2.6}, "hole_mass_within_layers_mₑ": 2.3, "hole_density_of_states_mass_mₑ": 2.1, "effective_density_of_valence_states_at_300_K_per_cm3": 7.7e+19, "valence_top_at": "near k = (0.05, 0, 0)", "distance_to_the_next_valence_band_eV": 0.18}, "structure": {"cell": {"a": 3.599, "b": 18.502, "c": 5.874}, "sites": [["Ga", "4a", 0, 0.1181, 0], ["Al", "4a", 0, 0.3294, 0.0599], ["S", "4a", 0, 0.1112, 0.3766], ["S", "4a", 0, 0.2263, 0.7971], ["S", "4a", 0, 0.4322, 0.3275]], "relaxed_in": "r²SCAN+rVV10", "starting_structure": "a calculated one from the Alexandria database"}, "ground_state": {"method": "r²SCAN+rVV10", "program": "dft", "energy_above_hull_meV_per_atom": 5, "magnetic_order": "none"}, "notes_on_the_results": {"notes": ["The remaining notes are on the crystal's structure and ground state.", "The crystal lies 5 meV per atom above another structure of this formula, one built by analogy with a form of GaCrSe₃, in space group Pnma."]}, "run_times": {"this_property": ["r²SCAN+rVV10 single point with band energies (10 atoms, 60 k-points, bands at 62 k-points): 15 s on 4 vCPUs (AMD EPYC).", "r²SCAN+rVV10 single point with band energies, 5 runs (10 atoms, 60 k-points): from 7 s (bands at 102 k-points) to 14 s (bands at 276 k-points) on 16 vCPUs (AMD EPYC), summing to 58 s.", "BoltzTraP2, band interpolation and Boltzmann transport (10 atoms, 5 bands, 659 irreducible k-points): 32 s on 4 vCPUs (AMD EPYC).", "Together these used 19 vCPU-minutes."]}}